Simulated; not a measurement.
{"what": "Decomposition of Ru(C6H6)(chd) in the gas", "formula": "RuC12H14", "abbreviations": {"chd": "1,3-cyclohexadiene, C6H8", "C6H6": "benzene, C6H6"}, "about": "The first step by which one uncharged molecule falls into two, in the gas, which competes with atomic layer deposition. Routes of several steps, chains of radicals, reactions between molecules and those on surfaces weren't searched, and any of them can be far faster. The molecule is a precursor, a co-reactant or a possible by-product of a cycle that deposits a conductor, and may never have been made. Formulas show which atoms are joined, and no multiple bonds.", "method": {"program": "The DFT code, in Gaussian basis sets, with all electrons and scalar relativity (X2C), but for the values that are marked as in plane waves.", "search": "The learned potential OrbMol-v2 searched each species' shapes, conformers and spins. It also ranked the breaking of every bond outside a ring, and the usual eliminations, in which an atom or group moves through a ring of up to six to another that then leaves. It sought the saddles of up to six with low products. DFT followed the loss of each ligand from a metal, and what the potential found likeliest of the rest. Retro-ene steps, those that break two bonds of a ring, and most within one alkyl group weren't searched.", "structures": "The lowest few forms of each low spin, and the saddles, were relaxed in PBE0-D3(BJ), which also gave the harmonic vibrations. That used x2c-TZVPPall on C and H, and the energies' basis on other atoms.", "energies": "Single points on those structures, each with a search for lower electronic states, in x2c-TZVPPall (quadruple zeta from K on) with added diffuse functions, and with no counterpoise correction. Open shells are unrestricted, and so is a singlet where that lowers it. Each species has the spin that is lowest in ωB97M-V, which is the main method, and a saddle has the molecule's. ωB97M(2) is a double hybrid, which can fail badly for a partly filled d shell.", "CCSD(T)": "On restricted Hartree–Fock orbitals, in x2c-TZVPPall, plus MP2's change on going to x2c-QZVPPall with added diffuse functions. Hf to Hg instead have cc-pwCVTZ-PP and cc-pwCVQZ-PP, with core potentials. The valence is correlated, with any shells just under it. It isn't extrapolated to a complete basis.", "plane_waves": "Four functionals that are used on metals' surfaces are shown for comparison, and enter no rate. They are PAW single points on the same structures and spins, with 10 Å or more between periodic images, and cutoffs centred on 510 or 570 eV. RPBE has no dispersion, and optB88-vdW is close kin to rev-vdW-DF2, so their agreement shows little.", "thermal_terms": "An ideal gas of rigid rotors with unscaled harmonic vibrations, in one conformer. The entropy of modes under about 100 cm⁻¹ is damped by Grimme's formula. All the methods share these terms, and the spin–orbit shift.", "charges_and_bond_orders": "Intrinsic charges come from the DFT code's own form of intrinsic atomic orbitals, and bond orders are Wiberg–Mayer indices in similar orbitals.", "rates": "A channel with a saddle has transition-state theory's rate, with no tunnelling. One without is a rough ceiling, as no path was calculated: the equilibrium constant, times the rate at which its products would rejoin at every collision of hard spheres 5 Å across. That ceiling and kT/h cap every channel. A barrier to rejoining, a change of spin or the need to line up can make the real rate lower by powers of ten. Each is then slowed to 100 Pa of N2 by Lindemann and Hinshelwood's formula, with strong collisions and harmonic states. They're forward rates alone, and an error of 10 kJ/mol changes one 8-fold at 300 °C. The shared entropies' error can be tenfold too, and isn't in the spread."}, "check_against_measurements": "On 25 measured binding enthalpies of neutral ligands (mostly CO on transition metals, and amines and ethers on group 13), ωB97M-V is off by a mean of 13 kJ/mol (12%), and misses the marks that were set beforehand. Those had too few cases like this molecule's fastest channel to check it. Against 5 measured rates of silanes' and aluminium alkyls' eliminations at high pressure, the rates were off by a mean factor of 18.1 in ωB97M-V, 19.8 in PBE0-D3(BJ) and 86.0 in r²SCAN-D4. As free-energy barriers, in ωB97M-V, 8 differences between them of over 0.2 eV (0.68 on average) were 29% off, and 100% had the right sign. So ωB97M-V missed our pass mark (tenfold, with differences under 50% off and 85% right in sign). No transition metal's rate was checked, nor the slowing at low pressure.", "searched": {"starts_of_the_molecule": 42, "channels_ranked_by_the_learned_potential": 6, "saddles_sought": 0, "saddles_that_it_found": 0}, "doubts": ["A cyclic diene can pass its hydrogens to the metal and on to another ligand, or lose them as H2, in several steps, which the total lacks.", "Some of these results are doubtful; see the notes after them."], "channels": [{"reaction": "Ru(C6H6)(chd) → Ru(chd) + C6H6", "how": "a ligand leaves the metal", "products_less_the_molecule": {"enthalpy_at_298_K_kJ_per_mol": {"ωB97M-V": 298.5, "PBE0-D3(BJ)": 298.7, "r²SCAN-D4": 307.2, "ωB97M(2)": 354.4, "CCSD(T)": 331.3}, "agreement": "They agree on its sign, and span 56 kJ/mol, or 19% of ωB97M-V's.", "the_same_in_plane_waves": {"rev-vdW-DF2": 303.4, "r²SCAN+rVV10": 317.9, "optB88-vdW": 290.0, "RPBE": 229.2}, "spin–orbit_shift_within_those_kJ_per_mol (self-consistent two-component PBE0's)": -0.4, "PBE0-D3(BJ)_entropy_at_298_K_and_1_bar_J_per_mol_K": 175}, "ceiling_on_the_forward_rate_at_300_°C": {"log10_per_s_in_100_Pa_of_N2": {"ωB97M-V": -8.3, "PBE0-D3(BJ)": -8.3, "r²SCAN-D4": -9.1, "ωB97M(2)": -13.4, "CCSD(T)": -11.3}, "in_ωB97M-V": {"at_high_pressure": {"log10_per_s": -8.3, "Arrhenius_energy_kJ_per_mol": 296, "log10_of_the_prefactor_per_s": 18.7}, "log10_of_the_share_of_10_Pa_of_this_reactant_that_this_step_alone_would_split_at_equilibrium": -7.0}}}, {"reaction": "Ru(C6H6)(chd) → Ru(C6H6) + chd", "how": "a ligand leaves the metal", "products_less_the_molecule": {"enthalpy_at_298_K_kJ_per_mol": {"ωB97M-V": 329.9, "PBE0-D3(BJ)": 341.3, "r²SCAN-D4": 357.1, "ωB97M(2)": 397.0, "CCSD(T)": 373.7}, "agreement": "They agree on its sign, and span 67 kJ/mol, or 20% of ωB97M-V's.", "the_same_in_plane_waves": {"rev-vdW-DF2": 370.6, "r²SCAN+rVV10": 366.0, "optB88-vdW": 355.9, "RPBE": 293.6}, "spin–orbit_shift_within_those_kJ_per_mol (self-consistent two-component PBE0's)": -0.5, "PBE0-D3(BJ)_entropy_at_298_K_and_1_bar_J_per_mol_K": 197}, "spin": "Reaching the products' lowest spins needs a change of spin, whose crossing wasn't calculated.", "ceiling_on_the_forward_rate_at_300_°C": {"log10_per_s_in_100_Pa_of_N2": {"ωB97M-V": -9.9, "PBE0-D3(BJ)": -11.0, "r²SCAN-D4": -12.4, "ωB97M(2)": -16.0, "CCSD(T)": -13.9}, "in_ωB97M-V": {"at_high_pressure": {"log10_per_s": -9.9, "Arrhenius_energy_kJ_per_mol": 329, "log10_of_the_prefactor_per_s": 20.1}, "log10_of_the_share_of_10_Pa_of_this_reactant_that_this_step_alone_would_split_at_equilibrium": -7.8}}}], "these_channels_together": {"conditions": "10 Pa of the vapour in 100 Pa of N2. In ωB97M-V at 300 °C the fastest is Ru(C6H6)(chd) → Ru(chd) + C6H6, which has only a ceiling. It's for single molecules, with no oligomer counted.", "fastest_of_them_at_300_°C": "the same in every method", "log10_of_the_ceiling_on_the_forward_rate_per_s": {"100 °C": {"ωB97M-V": -22.8, "PBE0-D3(BJ)": -22.9, "r²SCAN-D4": -24.0, "ωB97M(2)": -30.6, "CCSD(T)": -27.4}, "200 °C": {"ωB97M-V": -14.0, "PBE0-D3(BJ)": -14.0, "r²SCAN-D4": -15.0, "ωB97M(2)": -20.2, "CCSD(T)": -17.6}, "300 °C": {"ωB97M-V": -8.3, "PBE0-D3(BJ)": -8.3, "r²SCAN-D4": -9.1, "ωB97M(2)": -13.4, "CCSD(T)": -11.3}, "400 °C": {"ωB97M-V": -4.3, "PBE0-D3(BJ)": -4.3, "r²SCAN-D4": -5.0, "ωB97M(2)": -8.6, "CCSD(T)": -6.8}}, "spread_across_methods_in_powers_of_ten": {"100 °C": 7.8, "200 °C": 6.2, "300 °C": 5.1, "400 °C": 4.4}, "°C_at_which_the_ceiling_on_the_forward_rate_reaches_0.01_per_s": {"ωB97M-V": 475, "PBE0-D3(BJ)": 475, "r²SCAN-D4": 500, "ωB97M(2)": 615, "CCSD(T)": 560}, "°C_at_which_Ru(C6H6)(chd) → Ru(chd) + C6H6_alone_would_split_1%_of_10_Pa_of_its_reactant_at_equilibrium": {"ωB97M-V": 635, "PBE0-D3(BJ)": 635, "r²SCAN-D4": 660, "ωB97M(2)": "over 800", "CCSD(T)": 735}}, "species": [{"species": "Ru(C6H6)(chd)", "spin_in_ωB97M-V": "singlet", "spins_relaxed_in_DFT": ["singlet"], "in_PBE0-D3(BJ)": {"ligands": [{"ligand": "chd", "count": 1, "distances_Å": {"Ru–C": [2.12, 2.12, 2.149, 2.15]}, "summed_bond_order": 1.98, "intrinsic_charge_e": -0.4}, {"ligand": "C6H6", "count": 1, "distances_Å": {"Ru–C": [2.195, 2.198, 2.199, 2.201, 2.222, 2.227]}, "summed_bond_order": 1.85, "intrinsic_charge_e": -0.19}], "centre's_charge_e": {"intrinsic": 0.58, "Bader": 0.62}, "dipole_moment_D": 1.79, "highest_filled_level_eV": -5.39, "orbital_gap_eV": 5.12, "zero_point_energy_kJ_per_mol": 597.6, "entropy_at_298_K_J_per_mol_K": 427, "atoms_Å": "Ru 0.000 0.000 0.000; C -0.125 -0.484 2.060; H -0.102 0.288 2.820; C -1.330 -0.860 1.410; H -2.277 -0.391 1.646; C -1.140 -1.789 0.341; H -2.004 -1.955 -0.299; C -0.252 -2.998 0.531; H -0.039 -3.438 -0.446; H -0.785 -3.769 1.103; C 1.044 -2.595 1.232; H 1.176 -3.156 2.166; H 1.908 -2.833 0.608; C 1.040 -1.110 1.520; H 1.992 -0.711 1.860; C 1.062 0.129 -1.922; H 1.626 -0.639 -2.429; C -0.325 0.280 -2.156; H -0.829 -0.403 -2.826; C -1.071 1.267 -1.479; H -2.137 1.341 -1.641; C -0.436 2.093 -0.522; H -1.013 2.823 0.030; C 0.959 1.986 -0.313; H 1.449 2.613 0.419; C 1.691 0.990 -0.989; H 2.740 0.854 -0.762"}}, {"species": "Ru(chd)", "spin_in_ωB97M-V": "singlet", "spins_relaxed_in_DFT": ["singlet", "triplet"], "in_PBE0-D3(BJ)": {"ligands": [{"ligand": "chd", "count": 1, "distances_Å": {"Ru–C": [2.034, 2.034, 2.064, 2.065]}, "summed_bond_order": 2.76, "intrinsic_charge_e": -0.24}], "centre's_charge_e": {"intrinsic": 0.24, "Bader": 0.33}, "atoms_Å": "Ru 0.000 0.000 0.000; C 1.580 1.257 0.241; H 2.229 1.222 1.110; C 0.351 1.988 0.255; H 0.025 2.533 1.135; C -0.449 1.791 -0.921; H -1.472 2.165 -0.868; C 0.182 1.859 -2.294; H -0.515 1.438 -3.023; H 0.335 2.905 -2.589; C 1.505 1.081 -2.309; H 1.465 0.278 -3.051; H 2.341 1.726 -2.605; C 1.771 0.475 -0.949; H 2.591 -0.242 -0.919"}}, {"species": "C6H6", "spin_in_ωB97M-V": "singlet", "in_PBE0-D3(BJ)": {"bond_lengths_Å": {"C–H": [1.08], "C–C": [1.39]}, "atoms_Å": "C 0.000 0.000 0.000; H -0.097 1.039 -0.291; C 0.476 -0.326 1.262; H 0.750 0.459 1.957; C 0.600 -1.657 1.634; H 0.972 -1.911 2.620; C 0.249 -2.661 0.744; H 0.346 -3.701 1.035; C -0.227 -2.336 -0.518; H -0.501 -3.120 -1.212; C -0.351 -1.005 -0.890; H -0.722 -0.750 -1.875"}}, {"species": "Ru(C6H6)", "spin_in_ωB97M-V": "triplet", "spins_relaxed_in_DFT": ["singlet", "triplet", "quintet"], "other_low_spins'_electronic_energies_over_it_kJ_per_mol": {"broken-symmetry singlet": {"ωB97M-V": 30.3, "PBE0-D3(BJ)": 34.0, "r²SCAN-D4": 33.0, "ωB97M(2)": 29.0}}, "in_PBE0-D3(BJ)": {"ligands": [{"ligand": "C6H6", "count": 1, "distances_Å": {"Ru–C": [2.221, 2.222, 2.222, 2.222, 2.222, 2.222]}, "summed_bond_order": 2.16, "intrinsic_charge_e": -0.4}], "centre's_charge_e": {"intrinsic": 0.4, "Bader": 0.35}, "atoms_Å": "Ru 0.000 0.000 0.000; C -0.874 -0.270 -2.024; H -1.855 0.000 -2.394; C -0.659 -1.549 -1.450; H -1.476 -2.256 -1.383; C 0.626 -1.902 -0.964; H 0.790 -2.877 -0.526; C 1.697 -0.975 -1.052; H 2.677 -1.243 -0.681; C 1.482 0.304 -1.627; H 2.299 1.012 -1.694; C 0.197 0.657 -2.113; H 0.033 1.633 -2.551"}}, {"species": "chd", "spin_in_ωB97M-V": "singlet", "in_PBE0-D3(BJ)": {"bond_lengths_Å": {"C–H": [1.08, 1.09, 1.1], "C–C": [1.33, 1.46, 1.5, 1.52]}, "atoms_Å": "C 0.000 0.000 0.000; H 0.050 1.006 0.400; C -1.059 -0.330 -0.946; H -1.884 0.361 -1.071; C -0.996 -1.452 -1.667; H -1.762 -1.681 -2.400; C 0.181 -2.370 -1.533; H -0.088 -3.392 -1.805; H 0.949 -2.053 -2.254; C 0.758 -2.335 -0.123; H 0.102 -2.897 0.558; H 1.725 -2.841 -0.098; C 0.875 -0.931 0.388; H 1.640 -0.699 1.121"}}], "relaxed_again_in_plane_waves": {"method": "From the same search, relaxed in rev-vdW-DF2 with the spin held, and with vibrations by finite differences. Its entropy is harmonic, at 1 bar, with softer modes raised to 50 cm⁻¹.", "species": [{"species": "Ru(C6H6)(chd)", "in_rev-vdW-DF2": {"spin": "singlet", "entropy_at_298_K_J_per_mol_K": 437, "wavenumbers_cm⁻¹_(imaginary_as_negative)": "10 102 104 141 228 305 352 362 376 383 421 423 448 514 563 600 603 614 631 766 787 807 818 831 841 842 866 878 885 902 913 922 966 980 988 992 994 997 1011 1048 1091 1117 1121 1126 1127 1162 1219 1241 1295 1307 1312 1376 1381 1409 1412 1420 1422 1436 1451 1478 1487 2882 2896 2944 2964 3012 3014 3058 3072 3077 3083 3084 3095 3097 3111"}}]}, "notes_on_the_results": {"doubts": ["ωB97M-V's energy of Ru(C6H6)(chd) → Ru(chd) + C6H6 is 33 kJ/mol below CCSD(T)'s 338 (both electronic), so the main value is unsure.", "The energy of Ru(C6H6)(chd) → Ru(chd) + C6H6 by ωB97M(2) lies 47 kJ/mol outside the other functionals' 305 to 314 (all electronic). Either side may be wrong.", "ωB97M-V's energy of Ru(C6H6)(chd) → Ru(C6H6) + chd is 44 kJ/mol below CCSD(T)'s 381 (both electronic), so the main value is unsure.", "The energy of Ru(C6H6)(chd) → Ru(C6H6) + chd by ωB97M(2) lies 40 kJ/mol outside the other functionals' 337 to 364 (all electronic). Either side may be wrong."]}, "run_times": ["search over shapes, conformers and spins, with the learned potential OrbMol-v2 (27 atoms): 152 s on 16 vCPUs (AMD EPYC).", "rev-vdW-DF2 relaxations and vibrations in plane waves, in the DFT code (27 atoms): 1,058 s on 16 vCPUs (AMD EPYC).", "single points in four functionals in plane waves, in the DFT code, 2 runs (27 atoms): 92 to 95 s each on 16 vCPUs (AMD EPYC).", "PBE0-D3(BJ) relaxations and vibrations, in the DFT code (27 atoms): 162 s on 16 vCPUs (AMD EPYC).", "single points in four functionals, with PBE0's charges and bond orders, in the DFT code (27 atoms): 225 s on 16 vCPUs (AMD EPYC).", "survey of the ways to fall apart, with the learned potential OrbMol-v2 (27 atoms): 47 s on 16 vCPUs (Intel Xeon).", "PBE0 single points without and with spin–orbit coupling, in the DFT code (27 atoms): 33 s on 8 vCPUs (AMD EPYC).", "CCSD(T) in a triple-zeta basis, and MP2 in a quadruple-zeta one, in the DFT code (27 atoms): 59 s on one H200.", "search over shapes, conformers and spins, with the learned potential OrbMol-v2, 4 runs (12 to 15 atoms): 22 to 92 s each on 4 vCPUs (AMD EPYC).", "PBE0-D3(BJ) relaxations and vibrations, in the DFT code, 2 runs (13 to 15 atoms): 211 to 533 s each on 8 vCPUs (AMD EPYC).", "single points in four functionals, with PBE0's charges and bond orders, in the DFT code, 3 runs (13 to 15 atoms): 230 to 467 s each on 8 vCPUs (AMD EPYC).", "PBE0 single points without and with spin–orbit coupling, in the DFT code, 4 runs (12 to 15 atoms): 6 to 191 s each on 4 vCPUs (AMD EPYC).", "CCSD(T) in a triple-zeta basis, and MP2 in a quadruple-zeta one, in the DFT code, 4 runs (12 to 15 atoms): 22 to 971 s each on 16 vCPUs (AMD EPYC).", "single points in four functionals in plane waves, in the DFT code, 4 runs (12 to 15 atoms): 73 to 136 s each on 8 vCPUs (AMD EPYC).", "PBE0-D3(BJ) relaxations and vibrations, in the DFT code, 2 runs (12 to 14 atoms): 21 to 45 s each on 4 vCPUs (AMD EPYC).", "single points in four functionals, with PBE0's charges and bond orders, in the DFT code, 2 runs (12 to 14 atoms): 38 to 57 s each on 4 vCPUs (AMD EPYC)."]}